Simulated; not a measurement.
{"material": "amorphous Al₈₀Y₁₂Sc₈ oxide", "family": "amorphous high-κ oxides", "design": {"base": "Al", "second": "Sc", "second_percent": 8, "third": "Y", "third_percent": 12, "fourth": null, "fourth_percent": 0, "nitrogen": 0}, "nominal_atomic_percent": {"Al": 32.0, "O": 60.0, "Sc": 3.2, "Y": 4.8}, "method": "One cell of this glass, which learned potentials quenched from the melt and DFT then relaxed. One cell's values scatter about the glass's. Springs kept the hot anions from pairing. So fast a quench leaves more disorder than a real glass has, and the composition may really crystallise or unmix. VASP then calculated the cells in r²SCAN+rVV10 at one k-point, without spin. A cell counts as relaxed if no force is over 0.15 eV/Å. A learned potential proposes how the ions follow a strain or a field, and directions in which it slides are pinned. That can leave one cell's modulus a fifth too high. The moduli are Voigt's averages, an upper bound. Neighbours are counted within 1.32 times the cation's usual distance to its three nearest anions, and their means are over the cations. The mean bond length averages each kind of bond's median. The formation energy is from the elements' crystals and molecules, whose runs had their own cutoff and k-meshes, with no correction. The electrons' responses are plain r²SCAN's. The spectrum is of independent electrons on a finer mesh, with the empty bands raised by HSE06's shift. Tauc's line is fitted where α is 30,000 to 200,000 per cm, and no gap is given where it ends well below the cells' lowest transitions. The index is at 633 nm, from ε∞ in a finite field, with that spectrum's dispersion.", "check_against_measurements": {"summary": "Against measurements on dense films and bulk glasses of oxides and oxynitrides, this method's mean error, and its root-mean-square error in a change, were: density 1% low and 5% (45 cases); Young's modulus 18% low and 21% (29 cases); index 1% high and 3% (34 cases); dielectric constant κ 3% low and 37% (76 cases); Tauc gap 13% low and 23% (31 cases, and 1 with no value). Over amorphous materials of all sorts, they were 1% high and 2% for 50 bond lengths, and 1% high and 13% for 53 coordination numbers. No formation energy or thermal conductivity was compared.", "properties": {"density": {"bar": "met", "least_change_taken_as_resolved": "12%"}, "Young's modulus": {"bar": "missed, with an error in a change of 21% (23% among films), against a bar of 11% and 64% for predicting no change", "least_change_taken_as_resolved": "26%"}, "refractive index": {"bar": "missed, with an error in a change of 4.1% among films, against a bar of 3.5% and 19% for predicting no change", "least_change_taken_as_resolved": "7%"}, "dielectric constant κ": {"bar": "missed, with an error in a change of 37% (45% among films), against a bar of 15% and 90% for predicting no change", "least_change_taken_as_resolved": "57%"}, "Tauc gap": {"bar": "missed, with an error in a change of 23%, against a bar of 9% and 39% for predicting no change", "least_change_taken_as_resolved": "26%"}, "mean bond length": {"bar": "missed, with an error in a change of 2.7% among films, against a bar of 2% and 22% for predicting no change", "least_change_taken_as_resolved": "4%"}, "mean coordination number": {"bar": "missed, with an error in a change of 13% (15% among films), against a bar of 10% and 69% for predicting no change", "least_change_taken_as_resolved": "17%"}}}, "atoms_in_the_cell": {"Al": 32, "O": 60, "Sc": 4, "Y": 4}, "density_g_per_cm3": 3.509, "youngs_modulus_gpa": 138.631, "mean_coordination": 4.85, "mean_bond_length_angstrom": 1.909, "formation_energy_ev_per_atom": -3.343, "static_dielectric_constant": 10.286, "refractive_index": 1.76, "tauc_gap_ev": 5.913, "bulk_modulus_gpa": 107.765, "shear_modulus_gpa": 53.917, "electronic_dielectric_constant": 3.043, "hse06_gap_between_levels_at_gamma_ev": 5.478, "failures": [], "structure_from_the_learned_potential": {"cubic_cell_side_angstrom": 10.377, "positions_angstrom": {"Al": [[5.238, 9.161, 5.402], [0.559, 4.841, 0.926], [6.481, 7.329, 3.049], [8.474, 9.788, 8.374], [8.998, 6.868, 9.555], [9.815, 9.715, 0.856], [9.976, 1.834, 10.045], [5.538, 3.535, 5.865], [4.714, 8.189, 0.7], [0.716, 0.265, 2.798], [2.671, 2.658, 1.564], [3.386, 0.831, 6.122], [6.357, 10.06, 2.419], [3.219, 9.979, 3.061], [9.418, 4.629, 5.125], [2.908, 3.759, 6.437], [7.949, 5.079, 2.268], [0.605, 2.137, 5.292], [7.06, 1.486, 10.146], [3.268, 5.744, 9.937], [1.691, 4.671, 3.759], [6.217, 6.282, 8.769], [2.786, 8.463, 7.539], [8.104, 7.103, 6.686], [0.616, 0.349, 7.679], [4.87, 5.034, 3.372], [1.35, 6.253, 7.812], [2.557, 6.887, 1.977], [5.144, 3.307, 8.509], [4.97, 6.451, 5.972], [2.353, 10.165, 10.2], [9.58, 7.351, 2.048]], "O": [[9.557, 9.28, 2.67], [1.73, 6.08, 0.502], [8.17, 6.801, 2.995], [2.35, 1.273, 2.748], [7.353, 0.639, 1.277], [10.081, 1.201, 4.095], [4.279, 2.28, 5.579], [3.598, 2.773, 7.821], [6.371, 6.609, 7.016], [6.39, 8.92, 4.012], [4.744, 0.373, 2.311], [1.338, 3.837, 2.225], [9.605, 0.01, 9.602], [5.867, 3.767, 4.211], [6.89, 1.048, 3.805], [6.199, 8.428, 1.642], [1.675, 9.611, 8.569], [3.177, 3.988, 0.087], [2.394, 1.56, 0.092], [0.505, 5.523, 4.727], [9.276, 8.05, 0.438], [4.263, 3.357, 2.318], [6.422, 3.354, 7.311], [5.484, 6.483, 4.321], [8.42, 8.01, 8.227], [3.81, 10.052, 7.35], [3.125, 5.638, 3.329], [2.881, 6.881, 8.564], [0.866, 7.048, 2.649], [4.11, 6.514, 0.868], [6.988, 0.147, 8.984], [5.021, 5.015, 9.154], [1.232, 9.669, 1.09], [5.603, 2.448, 9.943], [4.08, 10.323, 4.707], [1.43, 7.632, 6.685], [1.763, 4.557, 7.531], [8.395, 2.413, 9.519], [6.489, 9.598, 6.557], [1.653, 9.538, 3.897], [3.983, 9.498, 10.074], [9.409, 10.361, 6.972], [6.126, 5.601, 2.162], [10.045, 1.234, 1.394], [5.648, 7.768, 9.435], [9.383, 5.611, 1.225], [8.874, 8.044, 5.44], [7.323, 3.563, 1.425], [0.265, 3.589, 10.124], [3.481, 8.42, 2.21], [1.619, 1.01, 6.268], [1.95, 3.346, 4.968], [10.267, 6.022, 8.708], [8.701, 4.149, 3.608], [7.732, 5.637, 9.318], [0.482, 1.895, 8.452], [4.135, 7.941, 6.207], [8.66, 5.468, 6.446], [4.28, 4.85, 6.138], [9.774, 3.152, 6.061]], "Sc": [[4.97, 1.87, 3.626], [5.424, 9.495, 8.465], [2.028, 3.019, 9.104], [5.48, 4.116, 0.796]], "Y": [[8.214, 10.051, 5.087], [9.095, 4.019, 8.164], [0.568, 7.821, 4.689], [8.442, 2.138, 2.665]]}}, "structure_relaxed_by_dft": {"cubic_cell_side_angstrom": 10.373, "positions_angstrom": {"Al": [[5.235, 9.163, 5.395], [0.558, 4.847, 0.921], [6.485, 7.332, 3.051], [8.468, 9.775, 8.376], [8.995, 6.854, 9.556], [9.812, 9.708, 0.854], [9.97, 1.831, 10.044], [5.552, 3.528, 5.86], [4.716, 8.176, 0.696], [0.723, 0.27, 2.791], [2.663, 2.668, 1.554], [3.381, 0.832, 6.116], [6.359, 10.057, 2.421], [3.22, 9.973, 3.05], [9.416, 4.636, 5.131], [2.916, 3.755, 6.428], [7.95, 5.084, 2.269], [0.61, 2.14, 5.288], [7.048, 1.477, 10.144], [3.266, 5.737, 9.924], [1.686, 4.683, 3.761], [6.21, 6.275, 8.771], [2.783, 8.465, 7.542], [8.096, 7.102, 6.686], [0.613, 0.346, 7.678], [4.873, 5.041, 3.381], [1.347, 6.255, 7.801], [2.564, 6.875, 1.973], [5.139, 3.299, 8.516], [4.967, 6.45, 5.977], [2.355, 10.162, 10.196], [9.583, 7.349, 2.048]], "O": [[9.563, 9.268, 2.669], [1.736, 6.076, 0.497], [8.174, 6.803, 2.996], [2.355, 1.275, 2.739], [7.356, 0.634, 1.277], [10.083, 1.204, 4.09], [4.282, 2.279, 5.574], [3.599, 2.771, 7.818], [6.364, 6.614, 7.023], [6.388, 8.924, 4.009], [4.744, 0.373, 2.307], [1.333, 3.848, 2.226], [9.6, 0.008, 9.596], [5.866, 3.763, 4.2], [6.883, 1.047, 3.796], [6.195, 8.427, 1.642], [1.681, 9.614, 8.567], [3.167, 3.978, 0.081], [2.389, 1.559, 0.089], [0.512, 5.53, 4.751], [9.279, 8.043, 0.436], [4.253, 3.361, 2.312], [6.424, 3.343, 7.32], [5.489, 6.494, 4.327], [8.41, 7.999, 8.23], [3.815, 10.056, 7.344], [3.13, 5.636, 3.334], [2.879, 6.884, 8.561], [0.871, 7.021, 2.648], [4.118, 6.494, 0.866], [6.981, 0.136, 8.987], [5.008, 5.009, 9.145], [1.232, 9.666, 1.087], [5.595, 2.449, 9.955], [4.074, 10.321, 4.703], [1.425, 7.64, 6.681], [1.785, 4.564, 7.528], [8.383, 2.408, 9.528], [6.487, 9.592, 6.553], [1.66, 9.532, 3.888], [3.979, 9.483, 10.063], [9.402, 10.355, 6.974], [6.131, 5.61, 2.17], [10.044, 1.228, 1.393], [5.65, 7.758, 9.443], [9.376, 5.613, 1.214], [8.865, 8.042, 5.441], [7.307, 3.568, 1.439], [0.261, 3.583, 10.128], [3.483, 8.412, 2.198], [1.616, 1.014, 6.269], [1.954, 3.346, 4.958], [10.26, 6.012, 8.697], [8.713, 4.158, 3.607], [7.721, 5.627, 9.324], [0.474, 1.894, 8.449], [4.132, 7.942, 6.213], [8.631, 5.462, 6.44], [4.29, 4.845, 6.128], [9.775, 3.154, 6.058]], "Sc": [[4.96, 1.875, 3.612], [5.422, 9.478, 8.453], [2.017, 3.018, 9.092], [5.469, 4.131, 0.8]], "Y": [[8.213, 10.052, 5.087], [9.062, 4.004, 8.158], [0.561, 7.831, 4.683], [8.441, 2.146, 2.667]]}}, "run_times": ["melt and quench on the learned potential PET-MAD-S 1.6 (with VASP's single points, to correct its pressure), 6 runs (100 atoms): 5,912 to 10,667 s each on 4 vCPUs (AMD EPYC).", "r²SCAN+rVV10 relaxation in VASP, 6 runs (100 atoms): 298 to 486 s each on 16 vCPUs (AMD EPYC, Intel Xeon).", "r²SCAN response to a field in VASP, 4 runs (100 atoms): 882 to 1,524 s each on 16 vCPUs (AMD EPYC, Intel Xeon).", "r²SCAN+rVV10 force constants in VASP, 4 runs (100 atoms): 477 to 748 s each on 16 vCPUs (AMD EPYC).", "r²SCAN+rVV10 elastic constants in VASP, 6 runs (100 atoms): 839 to 1,272 s each on 16 vCPUs (AMD EPYC, Intel Xeon).", "HSE06 levels in VASP, 4 runs (100 atoms): 109 to 218 s each on 16 vCPUs (AMD EPYC, Intel Xeon).", "r²SCAN optical spectrum in VASP, 4 runs (100 atoms): 383 to 619 s each on 16 vCPUs (AMD EPYC, Intel Xeon)."]}